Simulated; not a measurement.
{"property": "core-level binding energies and their shifts (XPS)", "surface": "bare rutile SnO₂(110)", "species": "The face's own top atoms, with nothing added.", "structure_from": "r²SCAN+rVV10 in our DFT code relaxed it.", "series": ["Core levels of bare oxides, changing the oxide", "Core levels of the bare (110) faces of rutile oxides, changing the metal", "Core levels of rutile SnO₂(110), changing how the surface is ended"], "slab": "The slab was cut from the bulk crystal, with 4 trilayers, of which the lowest 2 are held. Its back is bare and relaxed. Here its cell has 96 O and 48 Sn in all, on 1.29 nm². Binding on this face changes with the number of layers. On the bare slab, split water is bound about 0.1 eV (6%) more weakly than with five or six.", "definition": "A binding energy is the energy that takes one electron out of that atom's core shell, with the other electrons relaxed and the nuclei held, as in the main line of an X-ray photoelectron spectrum (XPS). It counts from the clean face's vacuum level, with the substrate's own lines held where they are on the clean face, as spectra are aligned in practice. A measured spectrum counts from the sample's Fermi level, and so lies several eV lower, so it's the distances between the lines here, the substrate's included, that compare with one. A shift is this line less the other, so that a positive one is a higher binding energy. Its initial-state part is the change in the depth of the shell's Kohn–Sham level without a hole, and its final-state part is the rest, which is negative where the hole is better screened. Satellites, multiplets and vibrations are left out.", "method": "Plane-wave PAW DFT in VASP 6.6.1, in r²SCAN, HSE06 and PBEsol, all on that one structure, with a cutoff of 450 eV, real-space projectors, Gaussian smearing of 0.05 eV, the Γ point, and the Coulomb kernel cut off across the vacuum. The PAW files are O and Sn_d. Each energy is the difference of two self-consistent total energies, with and without the hole (ΔSCF). The hole is spherical and has no spin, and the rest of the core is frozen. The runs have no spin. The electron leaves the slab. Our own classical correction turns the thin slab, with a hole in every cell, into a thick solid with one hole. It treats the hole as a charge in a layered dielectric (after Komsa and Pasquarello, Phys. Rev. Lett. 110, 095505, 2013), whose permittivity is the slab's own answer to a field in r²SCAN. With a hole the bands' fillings are held, with few or no empty bands, so VASP's warnings of too few bands and of their order are expected. The energy is minimised until a step gains under 3 meV, or for at most 16 steps (twice, if those still gain over 30), in PBEsol from the ground state's orbitals, and then in each other functional from the last one's. That aims at the state which grows out of the ground state, though where the hole pulls an empty level down, electrons can drift into it. Charges are Bader's, from critic2, and count the hole's own. They're only a rough guide to a shift, since a hole makes its atom's basin swell, and the border between two atoms of one element moves easily. A bond here is a distance within about 0.4 Å of the sum of two covalent radii.", "scale": "The calculation gives only differences, so each functional is made to match one measured line of each element, which no shift depends on: O 1s at 539.9 eV in H2O gas (as given by Ozaki et al., 2016); Sn 3d5/2 at 484.9 eV from the Fermi level in white tin (as given by the X-Ray Data Booklet), with HSE06 made to match r²SCAN on SnMe4 gas instead. ", "known_errors": "Our lab check was on OH, water and small molecules on oxides, half of them on TiO₂. r²SCAN missed 14 measured shifts between two lines of one element in one sample by 0.30 eV on average, or 11% of their mean size (HSE06 by 0.31 eV and PBEsol by 0.29 eV), and by 1.1 at most, and had the right sign in 14 of the 14 of 0.2 eV or more. It missed 4 distances between lines of unlike elements by 0.34 eV on average, or 0.16% (HSE06 by 0.26 eV and PBEsol by 0.53 eV), and by 0.5 at most. That met our own marks. It had no case like this one, with such a species on this sort of substrate, so these values' errors may be larger. The scale of Sn is set in a metallic crystal, and carries over to other materials less well. On such scales r²SCAN's binding energies of gases were off from measurements by -0.1 to +0.1 eV for Sn, -1.2 to -0.3 eV for Ti, -1.1 to -0.3 eV for Cr, +0.3 to +0.4 eV for Fe and +0.2 to +0.9 eV for Co (at most 0.3%), and no other element was tested. A distance between such a line and another element's has that error too, and shifts between like compounds should be surer. On the molecules by which we chose the PAW files, r²SCAN's shifts differed on average from those of all-electron PySCF, whose whole core relaxes, by 0.03 eV for O (2%; 8 molecules; 0.05 eV in the final-state part alone) and 0.03 eV for Sn (1%; 5 molecules; 0.17 eV in the final-state part alone). In tests on a few insulators and semiconductors, a line moved by 0.03 eV on average and 0.16 at most with the holes twice as far apart, at the same coverage (21 holes, in PBEsol); by 0.03 eV on average and 0.10 at most with a thicker slab (9 holes, in PBEsol); by 0.01 eV on average and 0.08 at most with a finer k-mesh (15 holes, in PBEsol); by 0.03 eV on average and 0.13 at most with a cutoff of 600 eV and exact projectors (9 holes, in r²SCAN). Between our thin slabs of one compound, the distance of the substrate's own lines from each other varies by up to about 0.4 eV (0.7 in SrTiO₃). A line also depends on its structure: bonds 0.02 Å shorter moved one molecule's Hf 4f by 0.22 eV.", "substrate": {"about": "Its own lines are of a hole on one atom near the clean slab's middle, which is only 6 Å under its outermost atoms, moved by their initial-state shifts to the mean of that element's atoms there.", "binding_energy_eV": {"Sn 3d5/2": {"r²SCAN": 492.99, "HSE06": 493.2, "PBEsol": 492.61}, "O 1s": {"r²SCAN": 536.94, "HSE06": 537.0, "PBEsol": 536.83}}, "standard_deviation_of_those_atoms'_levels_in_r²SCAN_eV": {"Sn": 0.11, "O": 0.06}, "electronic_permittivity_in_the_slab's_middle_in_r²SCAN": 4.1}, "lines": [{"line": "O 1s", "atom": "O1", "which_is": "O bonded to 2 Sn", "atoms_like_it_with_itself": 6, "bond_lengths_ang": {"Sn": [1.98, 1.98]}, "height_over_the_clean_face's_outermost_heavy_atom_ang": 0.0, "binding_energy_eV": {"r²SCAN": 535.38, "HSE06": 535.42, "PBEsol": 535.47}, "shifts": [{"from": "the substrate's own line", "eV": {"r²SCAN": -1.56, "HSE06": -1.59, "PBEsol": -1.36}, "initial-state_part_in_r²SCAN_eV": -1.55, "final-state_part_in_r²SCAN_eV": -0.01}], "in_r²SCAN": {"bader_charge_without_and_with_the_hole_e": [-1.19, -0.74], "correction_for_the_hole's_images_already_included_eV": 2.79}}, {"line": "Sn 3d5/2", "atom": "Sn2", "which_is": "Sn bonded to 6 O", "atoms_like_it_with_itself": 6, "bond_lengths_ang": {"O": [1.98, 1.98, 2.11, 2.11, 2.16, 2.16]}, "height_over_the_clean_face's_outermost_heavy_atom_ang": -1.2, "binding_energy_eV": {"r²SCAN": 492.4, "HSE06": 492.57, "PBEsol": 492.12}, "shifts": [{"from": "the substrate's own line", "eV": {"r²SCAN": -0.59, "HSE06": -0.64, "PBEsol": -0.49}, "initial-state_part_in_r²SCAN_eV": -0.75, "final-state_part_in_r²SCAN_eV": 0.16}], "in_r²SCAN": {"bader_charge_without_and_with_the_hole_e": [2.52, 2.83], "correction_for_the_hole's_images_already_included_eV": 2.73}}, {"line": "O 1s", "atom": "O3", "which_is": "O bonded to 3 Sn", "atoms_like_it_with_itself": 12, "bond_lengths_ang": {"Sn": [2.05, 2.05, 2.11]}, "height_over_the_clean_face's_outermost_heavy_atom_ang": -1.3, "binding_energy_eV": {"r²SCAN": 537.41, "HSE06": 537.5, "PBEsol": 537.32}, "shifts": [{"from": "the substrate's own line", "eV": {"r²SCAN": 0.47, "HSE06": 0.5, "PBEsol": 0.5}, "initial-state_part_in_r²SCAN_eV": 0.48, "final-state_part_in_r²SCAN_eV": -0.01}], "in_r²SCAN": {"bader_charge_without_and_with_the_hole_e": [-1.24, -0.79], "correction_for_the_hole's_images_already_included_eV": 2.71}}, {"line": "Sn 3d5/2", "atom": "Sn4", "which_is": "Sn bonded to 5 O", "atoms_like_it_with_itself": 6, "bond_lengths_ang": {"O": [1.98, 2.05, 2.05, 2.05, 2.05]}, "height_over_the_clean_face's_outermost_heavy_atom_ang": -1.6, "doubt": "Its energy was slow to settle, probably as electrons drifted into a level that the hole pulls down. So every functional's value may include some or all of that transfer, and a measured line may be split, or lie higher. ", "binding_energy_eV": {"r²SCAN": 493.82, "HSE06": 494.12, "PBEsol": 493.4}, "shifts": [{"from": "the substrate's own line", "eV": {"r²SCAN": 0.83, "HSE06": 0.92, "PBEsol": 0.79}, "initial-state_part_in_r²SCAN_eV": 0.78, "final-state_part_in_r²SCAN_eV": 0.05}], "in_r²SCAN": {"bader_charge_without_and_with_the_hole_e": [2.48, 2.73], "correction_for_the_hole's_images_already_included_eV": 2.69}}, {"line": "O 1s", "atom": "O5", "which_is": "O bonded to 3 Sn", "atoms_like_it_with_itself": 6, "bond_lengths_ang": {"Sn": [2.02, 2.16, 2.16]}, "height_over_the_clean_face's_outermost_heavy_atom_ang": -2.6, "binding_energy_eV": {"r²SCAN": 536.42, "HSE06": 536.45, "PBEsol": 536.36}, "shifts": [{"from": "the substrate's own line", "eV": {"r²SCAN": -0.52, "HSE06": -0.55, "PBEsol": -0.47}, "initial-state_part_in_r²SCAN_eV": -0.48, "final-state_part_in_r²SCAN_eV": -0.04}], "in_r²SCAN": {"bader_charge_without_and_with_the_hole_e": [-1.3, -0.81], "correction_for_the_hole's_images_already_included_eV": 2.65}}], "agreement_of_the_functionals": {"shifts_whose_sign_they_agree_on": 5, "shifts_whose_sign_they_disagree_on": 0, "their_mean_span": "0.12 eV, or 15% of the shifts' mean size"}, "structure": {"about": "In Å, with z along the outward normal. The atoms with lines are numbered, and the slab's nearest atoms follow.", "cell_ang": [[11.709, 0.0, 0.0], [4.018, 10.997, 0.0], [0.0, 0.0, 23.0]], "atoms": ["O1 0.00 0.00 0.00", "Sn2 1.31 0.91 -1.17", "O3 -5.14 -1.02 -1.29", "Sn4 -1.92 2.75 -1.57", "O5 0.00 0.00 -2.62", "O -1.92 2.75 -3.55", "Sn -1.31 -0.92 -1.16", "O 2.62 1.83 0.00", "Sn 0.00 0.00 -4.63", "Sn -7.16 -0.92 -1.57", "Sn -4.54 0.91 -1.57", "O -3.95 2.85 -1.28", "O -1.33 4.69 -1.28", "O -2.52 0.81 -1.29", "O 0.10 2.64 -1.29", "Sn -3.93 -2.75 -1.17", "O 2.52 -0.81 -1.28", "O 2.62 1.83 -2.62", "O -6.57 1.02 -1.28", "O -0.10 -2.65 -1.28", "O -5.24 -3.67 0.00", "O -2.62 -1.83 0.00", "O -5.24 -3.67 -2.62", "O -2.62 -1.84 -2.62", "O -2.07 0.16 -4.74", "O 0.56 1.99 -4.74", "O 2.06 -0.16 -4.75", "O -0.56 -1.99 -4.75", "O -7.17 -0.92 -3.55"]}, "run_times": ["the ground state of a slab in VASP, in PBEsol and then r²SCAN and then HSE06, with its answer to a field (144 atoms): 4,157 s on 16 vCPUs (AMD EPYC).", "a core hole of a slab in VASP, in PBEsol and then r²SCAN and then HSE06, 7 runs (144 atoms): 2,564 to 3,702 s each on 16 vCPUs (AMD EPYC)."]}